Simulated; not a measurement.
{"formula": "LaAg5", "space_group": "P6/mmm", "property": "optical response and colour of a metal", "method": {"name": "r²SCAN", "program": "dft", "known_error": "In our tests on 21 metals, its reflectance near 633 nm missed the measured one by 4 percentage points in the median, but by 19 to 28 in copper, TiN and AuAl₂, and in an earlier test by 38 in VN."}, "notes": ["The spectrum is that of independent particles, without local fields or spin–orbit coupling. The free electrons' damping isn't calculated, but taken as 0.1 eV. The transitions between bands are smeared by 0.1 eV, and their lifetimes, which would smooth peaks and dips, are left out.", "A reflectance is a flat surface's at normal incidence, and the colour is that of its mirror reflection in daylight. They and ε are means over polarisations. The film is free-standing and has that mean ε, and the sunlight is AM1.5G. The sphere is far smaller than the wavelength, and a value for a range is a mean over photon energy.", "r²SCAN puts the filled d bands of Ag too high, so any transitions from them begin too low, in a true metal by some tenths of an eV. r²SCAN misplaces the f levels of La, so the transitions from or to them are unreliable.", "The lowest plasmon is taken as the first energy at which ε₁ rises through zero with an ε₂ under 2, or under 5 if that zero is sharp. The strongest peak of energy loss can lie far higher. Over 8 eV ε₁ often grazes zero, so the plasmon can be many eV wide, and another zero could have counted. Its energy hasn't been tested against measurement."], "caution": "The crystal's structure or ground state is in some doubt; see the notes after the results.", "structure": {"cell": {"a": 5.609, "c": 4.675}, "sites": [["La", "1a", 0, 0, 0], ["Ag", "2c", "1/3", "2/3", 0], ["Ag", "3g", 0.5, 0, 0.5]], "relaxed_in": "r²SCAN", "starting_structure": "a calculated one from the Alexandria database"}, "values": {"unscreened_plasma_energy_of_free_electrons_eV": 4.7, "least_unscreened_plasma_energy_over_polarisations_eV": 3.6, "polarisation_of_plasmon_and_onset": "along c", "lowest_plasmon_eV": 8.05, "interband_onset_eV": null, "reflectance_percent": {"450 nm": 52, "550 nm": 57, "633 nm": 60, "650 nm": 61}, "permittivity_at_633_nm": {"ε1": -6.1, "ε2": 9.6}, "interband_ε2": {"0.5 eV": 74, "0.75 eV": 59, "1 eV": 35, "1.25 eV": 19, "1.5 eV": 11, "2 eV": 9.2, "3 eV": 5.2, "5 eV": 5.2}, "plasmonic_quality_−ε1/ε2_at_633_nm": 0.64, "colour_CIELAB": {"L*": 80, "a*": 0, "b*": 5, "C*": 5}, "sunlight_absorbed_by_an_opaque_piece_percent": 33, "daylight_through_a_10_nm_film_percent": 40, "width_of_hyperbolic_range_eV": 0.0, "absorption_of_a_small_sphere_in_water_um2_per_um3": {"400 to 700 nm": 35, "700 to 1350 nm": 4.9}, "mean_interband_ε2_from_800_to_2500_nm": 37}, "ground_state": {"method": "r²SCAN", "program": "dft", "energy_above_hull_meV_per_atom": 36, "magnetic_order": "none"}, "notes_on_the_results": {"notes": ["The free electrons' plasma energy is 4.70 eV (3.6 across c and 6.4 along c). The plasmon is given for light polarised along c, where the crystal conducts best. That polarisation's ε₁ first rises through zero at 3.13 eV, but with an ε₂ of 2.9 that is too damped to count as a plasmon. With such a loss a zero counts only if its width is under a fifth of its energy, and this one's width is 0.66 eV. The lowest zero that is sharp, or has little loss, is the plasmon at 8.05 eV.", "Up to 8 eV, the mean ε₂ of the transitions between bands has a local peak of 7.6 at 3.8 eV. For light polarised along c, the ε₂ of the transitions between bands is already over 1 at 0.3 eV, the lowest energy that is looked at, so no onset is given. A clear window, in which it stays under 1 just above the plasmon, is looked for only where the plasmon lies under 5 eV.", "At 633 nm, by axis, ε is −4.6 + 11i across c and −9.3 + 6.7i along c. Depending on the polarisation, it reflects 54% across c and 71% along c, a contrast of 17 points.", "Between 0.5 and 5 eV, a small sphere of it in water absorbs with its most prominent peak at 3.08 eV, where its cross-section for each volume is 56 μm² per μm³ and ε is −2.9 + 5.7i for the polarisation that absorbs most. The sphere's plasmon needs ε₁ near −3.5 and a small ε₂.", "From 3.75 eV to 4.15 eV, ε₁ is negative for one polarisation and positive for another, and that is the widest of several such stretches. But to count as hyperbolic it has to be larger in size than ε₂ in both, and no such range is 0.05 eV wide. Within that stretch it comes nearest at 3.95 eV, where ε is −1.3 + 6.8i across c and 1.4 + 7.8i along c.", "The remaining notes are on the crystal's structure and ground state.", "Another structure of this formula, one from Alexandria in space group F-43m, lies 28 meV per atom below the crystal."]}, "run_times": {"this_property": ["r²SCAN single point with independent-particle optics (6 atoms, 576 k-points, 103 bands, k·p interpolation between the k-points): 48 s on 4 vCPUs (AMD EPYC)."]}}